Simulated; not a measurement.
{"formula": "CaPtGa3", "space_group": "I4mm", "property": "relaxed structure and formation energy", "method": {"name": "r²SCAN", "program": "our DFT code", "known_error": "On alloys and other crystals with few anions or none in our tests, it missed measured formation enthalpies by 0.05 eV per atom and volumes by 1.5% on average. Its competing phases and elements may have used any of our builds. Put on one zero, their energies agreed within 0.13 meV per atom in nine of ten, but about one magnetic run in fifty ended in another state."}, "notes": ["A learned potential took the relaxation's first steps, and DFT finished it. No distortion of lower symmetry was looked for, except any that an order of spins or orbitals brings, so the crystal may be unstable against one.", "The values with spin–orbit coupling rest on a further run, with no atom moved. All the others leave it out. In our tests on six compounds, our DFT code and VASP differed by 0.01 eV per atom on average in the coupling's effect on the formation energy.", "The hull is built from a list of measured and predicted phases of these elements, in the same method. Most of those were relaxed by a learned potential and then loosely by DFT, which in a few left the potential's cell as it was.", "In our tests the cohesive energies of 22 transition metals missed by 0.4 eV per atom on average, and a compound carries its elements' errors in proportion.", "The states at the Fermi level are averaged over about 0.1 eV.", "A label such as Ga1 counts that element's sites, in the structure's order.", "The formation energy is relative to fcc Ca, fcc Pt and α-Ga.", "The relaxed crystal is itself among the listed phases, one from the Materials Project."], "structure": {"cell": {"a": 4.23, "c": 10.789}, "sites": [["Ca", "2a", 0, 0, 0], ["Pt", "2a", 0, 0, 0.3777], ["Ga", "2a", 0, 0, 0.6051], ["Ga", "4b", 0, 0.5, 0.2515]], "relaxed_in": "r²SCAN", "before_relaxation": {"source": "a calculated one from the Materials Project", "space_group": "I4mm", "cell": {"a": 4.222, "c": 10.841}, "sites": [["Ca", "2a", 0, 0, 0], ["Pt", "2a", 0, 0, 0.379], ["Ga", "2a", 0, 0, 0.6058], ["Ga", "4b", 0, 0.5, 0.2521]]}}, "values": {"formation_energy_eV_per_atom": -0.723, "energy_above_hull_meV_per_atom": 27, "cohesive_energy_eV_per_atom": 3.98, "band_gap_eV": 0.0, "states_at_fermi_level_per_eV_per_atom": 0.37, "unenhanced_sommerfeld_coefficient_mJ_per_K2_per_mol_of_atoms": 0.86, "density_g_per_cm3": 7.64, "volume_Å3_per_atom": 19.3, "magnetic_order": "none", "formation_energy_with_spin_orbit_eV_per_atom": -0.713, "band_gap_with_spin_orbit_eV": 0.0, "states_at_fermi_level_with_spin_orbit_per_eV_per_atom": 0.37, "dimensions_of_bonding": 3, "is_polar": true, "nearest_neighbours_Å": {"Pt–Ga": 2.45, "Ca–Ga": 3.2}, "neighbours": {"Ca": "12 Ga (4 at 3.20, 4 at 3.41 and 4 at 3.44 Å) and 4 Pt at 3.27 Å", "Pt": "5 Ga (1 at 2.45 and 4 at 2.52 Å) and 4 Ca at 3.27 Å", "Ga1": "1 Pt at 2.45 Å, 4 Ga at 2.64 Å and 4 Ca at 3.20 Å", "Ga2": "2 Pt at 2.52 Å, 6 Ga (2 at 2.64 and 4 at 2.99 Å) and 4 Ca (2 at 3.41 and 2 at 3.44 Å) [distorted cuboctahedron]"}, "lowest_mixture_of_other_formulas": [{"formula": "Ca2Pt3Ga9", "space_group": "Cmcm", "share_of_atoms": 0.467, "formation_energy_eV_per_atom": -0.697, "structure_is_by_analogy": true}, {"formula": "Ca2Pt3Ga5", "space_group": "Ibam", "share_of_atoms": 0.333, "formation_energy_eV_per_atom": -0.875, "structure_is_by_analogy": true}, {"formula": "CaGa2", "space_group": "P6_3/mmc", "share_of_atoms": 0.2, "formation_energy_eV_per_atom": -0.601, "structure_is_from": "the Materials Project"}], "energy_above_that_mixture_meV_per_atom": 14}, "notes_on_the_results": {"notes": ["The crystal lies 27 meV per atom above another structure of this formula, one built by analogy with a form of EuPdGa₃, in space group Cmcm. That structure has a formation energy of −0.751 eV per atom and 19.0 Å³ per atom, and is listed with 10 atoms in its primitive cell. On its own mesh of k-points, that structure's gap is zero in r²SCAN.", "No moments survive from a start with parallel spins."]}, "run_times": {"relaxation_and_ground_state": ["The learned potential PET-MAD, first guess at the structure, which DFT may not use (5 atoms): 11 s on 4 vCPUs (AMD EPYC).", "Our DFT code, r²SCAN single point, 4 runs (5 atoms): from 9 s (400 k-points, light settings) to 15 s (864 k-points) on 4 vCPUs (AMD EPYC), summing to 45 s.", "Our DFT code, r²SCAN relaxation, 2 runs (5 atoms): 20 s (864 k-points, 6 steps) and 22 s (400 k-points, 7 steps) on 4 vCPUs (AMD EPYC).", "Our DFT code, r²SCAN single point with band energies (5 atoms, 512 k-points, bands at 187 k-points): 20 s on 4 vCPUs (AMD EPYC).", "Our DFT code, r²SCAN single point with density of states (5 atoms, 243 k-points, 1,944-point k-mesh for the density of states): 17 s on 4 vCPUs (AMD EPYC).", "Our DFT code, r²SCAN+SOC single point with density of states (5 atoms, 243 k-points, 1,944-point k-mesh for the density of states): 16 s on 16 vCPUs (AMD EPYC).", "Together these used 13 vCPU-minutes."]}}